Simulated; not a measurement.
{"formula": "Rh2Pt6Sn", "space_group": "P4_2/mnm", "property": "optical response and colour of a metal", "method": {"name": "r²SCAN", "program": "dft", "known_error": "In our tests on 21 metals, its reflectance near 633 nm missed the measured one by 4 percentage points in the median, but by 19 to 28 in copper, TiN and AuAl₂, and in an earlier test by 38 in VN."}, "notes": ["The spectrum is that of independent particles, without local fields or spin–orbit coupling. The free electrons' damping isn't calculated, but taken as 0.1 eV. The transitions between bands are smeared by 0.1 eV, and their lifetimes, which would smooth peaks and dips, are left out.", "A reflectance is a flat surface's at normal incidence, and the colour is that of its mirror reflection in daylight. They and ε are means over polarisations. The film is free-standing and has that mean ε, and the sunlight is AM1.5G. The sphere is far smaller than the wavelength, and a value for a range is a mean over photon energy.", "The lowest plasmon is taken as the first energy at which ε₁ rises through zero with an ε₂ under 2, or under 5 if that zero is sharp."], "values": {"unscreened_plasma_energy_of_free_electrons_eV": 5.07, "least_unscreened_plasma_energy_over_polarisations_eV": 4.88, "polarisation_of_plasmon_and_onset": "none, as they are those of the mean ε", "lowest_plasmon_eV": null, "interband_onset_eV": null, "reflectance_percent": {"450 nm": 63, "550 nm": 67, "633 nm": 69, "650 nm": 70}, "permittivity_at_633_nm": {"ε1": -14, "ε2": 23}, "interband_ε2": {"0.5 eV": 142, "0.75 eV": 73, "1 eV": 47, "1.25 eV": 33, "1.5 eV": 25, "2 eV": 22, "3 eV": 13, "5 eV": 5.9}, "plasmonic_quality_−ε1/ε2_at_633_nm": 0.6, "colour_CIELAB": {"L*": 86, "a*": 0, "b*": 3, "C*": 3}, "sunlight_absorbed_by_an_opaque_piece_percent": 27, "daylight_through_a_10_nm_film_percent": 19, "width_of_hyperbolic_range_eV": 0.0, "absorption_of_a_small_sphere_in_water_um2_per_um3": {"400 to 700 nm": 13, "700 to 1350 nm": 3.1}, "mean_interband_ε2_from_800_to_2500_nm": 56}, "structure": {"cell": {"a": 8.372, "c": 3.938}, "sites": [["Rh", "4f", 0.3364, 0.3364, 0], ["Pt", "4g", 0.3315, 0.6685, 0], ["Pt", "8i", 0.0022, 0.3322, 0], ["Sn", "2a", 0, 0, 0]], "relaxed_in": "r²SCAN", "starting_structure": "a calculated one from the Alexandria database"}, "ground_state": {"method": "r²SCAN", "program": "dft", "energy_above_hull_meV_per_atom": 25, "magnetic_order": "none"}, "notes_on_the_results": {"notes": ["The free electrons' plasma energy is 5.07 eV (5.2 across c and 4.9 along c). The mean ε₁ first rises through zero at 6.01 eV, but with an ε₂ of 4.6 that is too damped to count as a plasmon. With such a loss a zero counts only if its width is under a fifth of its energy, and this one's width is 4.35 eV. The mean ε has no plasmon up to 24 eV.", "The mean ε₂ of the transitions between bands is already over 1 at 0.3 eV, the lowest energy that is looked at, so no onset is given.", "At 633 nm, depending on the polarisation, it reflects 67% across c and 73% along c, a contrast of 6 points.", "The absorption of a small sphere of it in water has no strong, clear peak between 0.5 and 5 eV, but rises to 85 μm² per μm³ by 5 eV. The sphere's plasmon needs ε₁ near −3.5 and a small ε₂.", "From 5.96 eV to 6.11 eV, ε₁ is negative for one polarisation and positive for another, and that is the widest of several such stretches. But to count as hyperbolic it has to be larger in size than ε₂ in both, and no such range is 0.05 eV wide. Within that stretch it comes nearest at 6.03 eV, where ε is 0.17 + 4.7i across c and −0.18 + 4.5i along c."]}, "run_times": {"this_property": ["r²SCAN single point with independent-particle optics (18 atoms, 216 k-points, 324 bands, k·p interpolation between the k-points): 12 min on 4 vCPUs (Intel Xeon)."]}}